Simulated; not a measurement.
{"film": "amorphous In–Ga–Zn oxide (In:Ga:Zn = 10:1:1)", "atoms_in_a_cell": {"In": 60, "Ga": 6, "Zn": 6, "O": 105}, "method": "Plane-wave PAW calculations in our DFT code, on periodic amorphous cells of about 72 metal atoms, which a learned potential quenched and r²SCAN relaxed. The other methods are single points there, and the nuclei are at rest. DD-PBE0 has 1/ε∞ of exact exchange, and HISS is a double range-separated hybrid. DD-RSH-CAM has Thomas and Fermi's range here, counting the d shells, which isn't fitted to ε(q) as the published method's is. In the gaps that share is 0.25 and that range 1.27 Å⁻¹, while for ε∞ DD-PBE0's share is 1.11 over r²SCAN's ε∞ of the cell. The structures are from the one k-point (¼, ¼, ¼), and the levels and masses from a 2×2×2 mesh that includes Γ. Permittivities are by perturbation theory, with the field on a shifted 2×2×2 mesh. The middle of the smooth cutoff is at 540 eV, or 510 in the hybrids and 570 in TASK, and the ageing's trials were at 330.", "film's_making": "The film is modelled by 7 cubic, periodic and stoichiometric cells of 177 atoms, with no surface and no hydrogen of their own. A learned potential cooled each from a melt, at 30 K/ps from 1,900 to 700 K, at no pressure. Most compositions were cooled more slowly, but those like this one then tend to crystallise. 1 more of this film's cells was dropped for beginning to crystallise. r²SCAN relaxed the cells to zero pressure, though a cube keeps a shear stress of about 1 GPa, and aged them: it put a vacancy (neutral, and +2) or a proton at each O, or a hydride beside each metal atom, relaxed, undid that and relaxed again, and kept any form that was over 0.04 eV lower with no O–O or metal–metal bond. A wider search can still find lower ones. A sputtered or ALD film isn't made so, and its structure may differ.", "definitions": "The gap is from the highest filled level to the lowest empty one. The former is a localised tail state, so it isn't a Tauc gap. An edge's zero is the electrostatic potential within 0.5 Å of the O nuclei, less the free atom's, as a mean. It depends on the PAW datasets, so only changes between films in one method mean anything. Those aren't band offsets, since the zero moves with O's neighbours, as a core level does. The mass is the mean of three at the conduction band's minimum, with no carriers. The ions' part is harmonic and at fixed strain, and one soft mode can raise it greatly, so a film's is its cells' median. A metal atom is bonded to each O within 2.65 Å for In, 2.4 for Ga and 2.5 for Zn. The number of atoms that a state is spread over is the inverse of the sum of their shares' squares. Bragg strength is the mean of the three largest |⟨exp(ik·r)⟩|², and crystal-like atoms are counted by Steinhardt's q₆, each for the more ordered of the cations and the anions. A cell that passed 0.35 or 25% was dropped.", "known_errors": "In one cell of InGaZnO₄, Γ alone gave gaps within 0.05 eV (1.1%) of this mesh's in r²SCAN, TASK, HSE06, PBE0, DD-RSH-CAM and G₀W₀, and finer meshes raised r²SCAN's ε∞ by 0.4%. G₀W₀'s gap there, at Γ, was 21% wider from HSE06 than from r²SCAN. Before any ageing, eight cells of InGaZnO₄ that were three times as large had mean gaps at Γ 11 ± 4% narrower in r²SCAN and 7 ± 2% in HSE06 than eight of this size (with standard errors). So the gap isn't converged in size, probably since a larger cell holds a deeper tail state. In r²SCAN those cells were 1.3 ± 0.8% denser, and their mean bonds 0.1 to 0.2% longer. For ten cells drawn at random across the films, r²SCAN in VASP (at 600 eV, with its own PAW datasets) gave gaps at Γ 1.2 to 2.7% narrower than our DFT code's, and pressures of 0.8 to 1.1 GPa, which our DFT code's stiffnesses turn into 0.8 to 1.2% more volume. With harder datasets, at 750 eV and Γ alone, one of them had −0.6 GPa.", "lab_check": "Against measured films, r²SCAN's densities of InGaZnO₄, In₂O₃ and Ga₂O₃ were 2.3% off and the peaks of six bond lengths 0.9% (root mean squares), within our bars of 5 and 2%. Ten measured gaps, of eight compositions from In:Ga:Zn 1:0:1 to Ga₂O₃, were compared with the nearest of ours. On average HSE06's were 21% too narrow, which misses our bar of 15%, r²SCAN's 56%, TASK's 25% and those of G₀W₀ on r²SCAN 6%, while HISS's were 8% too wide, DD-PBE0's 9% and DD-RSH-CAM's 34%. A measured gap is an extrapolated onset, which leaves out the tail states that set these. HSE06's changes with composition were off by 18% of the measured changes (0.14 eV), within our bar of 50%. With no bar set, for InGaZnO₄ and Ga₂O₃ the root of DD-PBE0's ε∞ was 3 to 5% under the refractive index at 620 to 980 nm, and that ε∞ with the ions' part was 1 and 10% over the static permittivity. The masses and edges weren't checked.", "cell": 3, "structure_in_r²SCAN": {"cube's_side_Å": 13.2396, "positions_Å": ["In 9.666 5.497 8.518", "In 11.641 4.729 5.196", "In 8.007 3.631 6.056", "In 5.677 8.775 7.674", "In 11.830 10.666 13.233", "In 3.427 9.755 10.982", "In 13.133 4.812 8.605", "In 1.894 3.620 5.048", "In 1.690 7.378 10.224", "In 9.416 8.521 1.325", "In 2.134 11.414 0.639", "In 0.561 4.614 12.165", "In 4.638 1.210 10.245", "In 7.070 0.002 2.331", "In 6.158 7.575 10.931", "In 6.042 6.075 1.046", "In 11.118 5.576 1.258", "In 8.368 8.115 5.819", "In 4.193 11.575 7.788", "In 9.910 1.823 2.576", "In 11.506 8.268 3.773", "In 9.796 0.445 5.734", "In 6.220 9.704 0.438", "In 5.255 12.659 12.979", "In 3.781 8.140 2.346", "In 11.648 7.289 11.525", "In 9.489 11.010 3.594", "In 8.713 6.331 12.163", "In 6.382 11.349 10.066", "In 3.174 4.235 10.175", "In 12.824 1.235 5.173", "In 7.350 0.878 7.788", "In 8.028 1.103 11.079", "In 3.223 4.793 1.661", "In 12.944 13.064 2.093", "In 2.016 12.304 5.213", "In 0.862 6.474 3.948", "In 8.446 3.589 0.483", "In 3.479 9.237 5.387", "In 8.991 9.140 8.774", "In 0.993 9.747 3.183", "In 6.999 11.280 6.001", "In 0.146 3.273 2.363", "In 1.922 1.688 12.757", "In 5.255 2.772 13.156", "In 10.621 1.942 8.527", "In 5.677 6.237 4.690", "In 2.933 6.217 7.003", "In 12.118 9.667 9.509", "In 4.958 0.908 5.070", "In 10.200 12.151 9.999", "In 3.045 1.328 2.453", "In 0.667 12.203 10.669", "In 11.515 10.365 6.284", "In 8.757 5.529 3.395", "In 4.708 3.470 7.251", "In 2.541 1.067 7.824", "In 11.248 1.136 12.856", "In 6.570 3.933 10.186", "In 0.828 7.929 0.550", "Ga 10.834 4.212 11.040", "Ga 12.911 13.169 8.096", "Ga 3.506 6.876 12.611", "Ga 13.191 1.916 10.362", "Ga 6.424 3.043 3.113", "Ga 4.346 11.578 3.050", "Zn 11.543 7.436 6.831", "Zn 9.032 9.606 11.647", "Zn 6.565 9.033 3.421", "Zn 6.503 6.088 8.089", "Zn 9.109 12.170 0.402", "Zn 1.208 9.880 7.840", "O 1.491 3.009 10.999", "O 10.332 8.790 10.423", "O 10.645 9.739 2.506", "O 9.869 3.586 9.569", "O 12.807 9.810 4.661", "O 3.921 12.246 1.337", "O 10.411 11.763 5.261", "O 8.360 10.748 10.177", "O 11.693 0.396 9.572", "O 11.996 11.194 11.077", "O 7.059 11.732 0.655", "O 12.267 6.738 5.071", "O 10.209 6.925 2.647", "O 6.320 12.261 8.101", "O 4.803 2.320 3.556", "O 4.771 5.937 2.724", "O 6.455 3.770 1.405", "O 3.585 12.960 9.227", "O 9.646 4.011 2.244", "O 4.768 3.254 11.177", "O 2.295 5.678 11.472", "O 0.218 0.660 11.885", "O 2.184 8.262 12.144", "O 6.262 13.153 11.126", "O 10.110 4.555 12.748", "O 7.698 9.658 7.199", "O 9.559 13.106 11.854", "O 10.272 7.281 13.151", "O 8.036 5.820 0.885", "O 12.912 7.740 9.947", "O 5.099 9.993 2.314", "O 0.998 0.675 9.289", "O 4.966 7.859 0.400", "O 1.827 4.725 3.202", "O 4.893 10.093 9.246", "O 12.486 5.113 10.613", "O 2.153 11.301 11.807", "O 13.221 7.861 2.528", "O 9.711 10.303 0.024", "O 9.569 7.411 7.620", "O 7.588 8.377 12.167", "O 12.652 2.826 8.764", "O 13.046 3.268 5.553", "O 3.691 8.068 7.158", "O 4.175 7.588 10.870", "O 12.638 9.002 7.472", "O 9.385 1.698 0.566", "O 3.799 13.140 6.460", "O 6.204 2.250 6.416", "O 11.577 0.641 6.937", "O 4.473 5.225 13.162", "O 3.567 2.589 8.861", "O 7.790 1.801 3.280", "O 9.584 4.807 5.248", "O 5.065 4.921 8.851", "O 7.839 10.066 4.475", "O 12.578 8.865 12.716", "O 8.947 0.533 9.223", "O 0.943 0.289 6.629", "O 0.132 11.415 8.684", "O 7.624 7.113 4.102", "O 5.146 10.339 6.277", "O 3.393 13.182 3.864", "O 1.581 0.338 1.165", "O 0.223 11.061 1.531", "O 10.034 6.038 10.535", "O 3.454 2.776 1.032", "O 2.254 8.056 4.060", "O 0.187 12.775 4.098", "O 10.332 8.765 5.478", "O 12.261 4.869 3.000", "O 6.994 5.678 11.191", "O 1.357 2.083 3.604", "O 3.817 0.895 12.180", "O 5.999 1.043 0.860", "O 7.822 13.132 5.947", "O 4.389 5.120 5.983", "O 7.794 4.662 7.933", "O 9.102 12.681 2.425", "O 6.971 4.397 4.317", "O 1.415 5.528 5.846", "O 6.992 7.822 9.085", "O 5.877 12.427 3.910", "O 12.779 6.120 13.221", "O 6.488 7.151 6.496", "O 11.393 12.581 0.672", "O 0.992 3.399 0.499", "O 10.850 1.557 4.367", "O 11.559 5.457 7.443", "O 4.957 8.191 4.224", "O 6.524 1.995 9.384", "O 12.021 1.744 1.739", "O 7.450 8.669 1.734", "O 1.893 5.580 8.780", "O 9.112 2.103 6.952", "O 10.542 10.701 8.332", "O 11.791 2.642 11.535", "O 5.192 10.618 11.974", "O 2.838 10.725 3.940", "O 2.267 9.422 1.465", "O 2.418 10.722 6.655", "O 3.125 2.487 6.213", "O 7.417 2.889 11.950", "O 2.502 6.693 1.093", "O 2.054 9.267 9.452"], "greatest_shear_stress_from_being_held_cubic_GPa": 1.5}, "network_in_r²SCAN": {"percent_of_atoms_by_their_number_of_bonds": {"In": {"4": 7, "5": 37, "6": 52, "7": 5}, "Ga": {"4": 17, "5": 50, "6": 33}, "Zn": {"4": 50, "5": 50}, "O": {"3": 28, "4": 72}}, "bonds'_quartiles_Å": {"In–O": [2.11, 2.163, 2.229], "Ga–O": [1.903, 1.948, 1.993], "Zn–O": [1.957, 2.016, 2.072]}, "percent_of_linked_polyhedra_that_share": {"a corner": 67, "an edge": 32, "a face": 0}, "radius_of_a_cell's_widest_void_to_the_nuclei_Å": 2.4, "Bragg_strength": 0.27, "percent_of_crystal-like_atoms": 7, "mean_Bader_charges_e": {"In": 1.93, "Ga": 1.95, "Zn": 1.3, "O": -1.29}}, "edge_states_in_HSE06": {"highest_filled": {"atoms_that_it_is_spread_over": 9, "percent_on": {"In": 3, "Ga": 1, "Zn": 10, "O": 86}}, "lowest_empty": {"atoms_that_it_is_spread_over": 157, "percent_on": {"In": 43, "Ga": 2, "Zn": 3, "O": 52}}}, "warnings_on_these_values": ["permittivities: soft_polar_mode"], "values": {"gap, in eV": {"r²SCAN": 0.89, "TASK": 1.75, "HSE06": 1.93, "HISS": 2.84, "DD-PBE0": 2.62, "DD-RSH-CAM": 3.44, "G₀W₀ on r²SCAN": 2.19}, "valence edge against a reference at the O atoms, in eV": {"r²SCAN": -10.27, "TASK": -10.77, "HSE06": -11.07, "HISS": -12.1, "DD-PBE0": -11.48, "DD-RSH-CAM": -12.33}, "conduction edge against a reference at the O atoms, in eV": {"r²SCAN": -9.38, "TASK": -9.02, "HSE06": -9.14, "HISS": -9.26, "DD-PBE0": -8.86, "DD-RSH-CAM": -8.9}, "electron's effective mass, in m₀": {"r²SCAN": 0.191, "TASK": 0.243, "HSE06": 0.217}, "optical permittivity ε∞": {"r²SCAN": 4.51, "DD-PBE0": 4.1}, "ions' part of the static permittivity": {"r²SCAN": 11.1}, "density, in g/cm³": {"r²SCAN": 6.71}, "mean In–O bond, in Å": {"r²SCAN": 2.185}, "mean Ga–O bond, in Å": {"r²SCAN": 1.956}, "mean Zn–O bond, in Å": {"r²SCAN": 2.035}, "mean number of bonds of In": {"r²SCAN": 5.55}, "mean number of bonds of Ga": {"r²SCAN": 5.17}, "mean number of bonds of Zn": {"r²SCAN": 4.5}, "mean number of bonds of O": {"r²SCAN": 3.72}}, "ageing_in_r²SCAN": {"trials": 491, "of_which_lowered_the_cell": 3, "lower_forms_taken": 2, "each_cell's_fall_in_energy_eV": [0.53], "like_trials_afterwards_at_random_sites": 24, "falls_of_over_0.04_eV_in_those": []}, "note_on_the_runs": "A run of the ageing, or of its test, holds dozens to hundreds of relaxations, of which only the longest gives the steps and atoms below. A figure in a warning there is one run's.", "run_times": ["anneals by molecular dynamics, and relaxations with a learned potential, and not DFT, 3 runs (177 atoms): 134 to 1,159 s each on one shared H100.", "r²SCAN relaxation of the atoms and the volume, in our DFT code, 2 runs (177 atoms): 10 to 11 s each on one H200.", "r²SCAN relaxations that age the cell, in our DFT code, 2 runs (176 to 178 atoms): 654 to 1,216 s each on one H200.", "permittivities by perturbation theory, in r²SCAN and then DD-PBE0, in our DFT code (177 atoms): 210 s on one H200.", "single points in r²SCAN, TASK, HSE06, HISS, DD-PBE0, DD-RSH-CAM, with the search for lower states, in our DFT code (177 atoms): 219 s on one H200.", "G₀W₀ on r²SCAN, in our DFT code (177 atoms): 49 s on one H200.", "effective masses by perturbation theory, in r²SCAN, TASK and HSE06, in our DFT code (177 atoms): 29 s on one H200.", "r²SCAN relaxations that test the cell's ageing, in our DFT code (176 atoms): 138 s on one H200."]}